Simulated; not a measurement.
{"formula": "Ni5PdS8", "space_group": "F-43m", "property": "magnetic ground state among collinear orders", "method": {"name": "r²SCAN", "program": "dft", "known_error": "On metals of V to Ni other than oxides and halides in our tests, it told rightly whether a magnet has a net moment or is an antiferromagnet in 82 of 96, made strong magnets' net moments 14% too large on average, and gave moments to 13 of 22 that have no magnetic order. Its competing phases and elements may have used any of our builds. Put on one zero, their energies agreed within 0.13 meV per atom in nine of ten, but about one magnetic run in fifty ended in another state."}, "notes": ["The moments are spins alone, and a site's is that within a sphere whose radius is about 0.4 of its atom's shortest bond.", "A label such as Ni1 counts that element's sites, in the structure's order.", "The polarisation is averaged over about 0.1 eV.", "Moments that are too large can reverse the polarisation's sign, as they do in iron.", "In our tests r²SCAN made most magnetic metals' net moments too large, a few by over half. A weak moment can be several times too large, and even a large one may not be real.", "Without a U, r²SCAN can turn an insulating sulfide or selenide with moments into a metal, as r²SCAN did GaV₄S₈ in our tests, though most such metals had no gap in HSE06 either."], "caution": "Some of these results are doubtful; see the notes after them.", "structure": {"cell": {"a": 9.534}, "sites": [["Ni", "4a", 0, 0, 0], ["Ni", "16e", 0.6249, 0.6249, 0.6249], ["Pd", "4c", 0.25, 0.25, 0.25], ["S", "16e", 0.3889, 0.3889, 0.3889], ["S", "16e", 0.8665, 0.8665, 0.8665]], "relaxed_in": "r²SCAN", "starting_structure": "a calculated one from the Alexandria database"}, "values": {"magnetic_order": "ferrimagnetic", "kind_of_order_is_decided_in_this_method": true, "net_moment_μB_per_formula_unit": 0.54, "magnetisation_T": 0.029, "site_moments_μB": {"Ni1": -0.47, "Ni2": 0.33, "Pd": -0.11}, "spin_polarisation_at_fermi_level_percent": 54, "list_of_orders": [{"order": "the ground state's order (spins opposed in all of the Ni1–Ni2 pairs at 3.95 Å and all at 6.19 Å)", "energy_meV_per_magnetic_atom": 0}, {"order": "spins opposed in all of the Ni1–Ni2 pairs at 3.95 Å and none at 6.19 Å (0.2 μB on only 2/5 of the Ni)", "energy_meV_per_magnetic_atom": 5.7}, {"order": "no moments", "energy_meV_per_magnetic_atom": 5.9}]}, "ground_state": {"method": "r²SCAN", "program": "dft", "energy_above_hull_meV_per_atom": 32}, "notes_on_the_results": {"notes": ["By their coarse meshes of k-points, the list's energies can be several meV off.", "Spins are parallel out to 3.37 Å, and opposed in all of the Ni1–Ni2 pairs at 3.95 Å. DFT often gives a metal weak moments that the real one lacks, so this one's may not be real.", "This is the lowest state found from 11 collinear starts. The list's distances and energies, per Ni, are from rougher runs with fewer k-points, on the structure relaxed from parallel spins. Some spins of a parallel start turned over by themselves, so there is no relaxed parallel state to compare with."]}}